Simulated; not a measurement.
{"formula": "Pb3Zr2TiO9", "space_group": "Cm", "property": "lattice thermal conductivity", "of": {"temperature_K": 300}, "method": {"name": "harmonic phonons by finite displacements in r²SCAN", "program": "Our DFT code for the forces and phonopy 4.13 for the interpolation, with our own scripts for the force constants and sums", "known_error": "In our tests of r²SCAN, 11 of 136 crystals with a measured structure had an imaginary mode, and in 7 crystals whose lowest mode was at 20i to 73i cm⁻¹, VASP's lay within 9 cm⁻¹ of it."}, "notes": ["Wavevectors q are in the reciprocal axes of the conventional cell. After ≡ comes the shortest equivalent one.", "The vibrations are calculated without spin–orbit coupling, which can shift them with such heavy atoms.", "The remaining notes are on the crystal's structure and ground state.", "In a wide-gap oxide of Ti, V, Nb, Ta, Mo or W, the gap in r²SCAN is typically 0 to 15% below the measured edge of absorption, by our tests.", "With spin–orbit coupling a gap in r²SCAN is usually too narrow, so it needn't be nearer the real one than the gap without."], "structure": {"cell": {"a": 5.765, "b": 17.286, "c": 4.225, "beta": 90.87}, "sites": [["Pb", "2a", 0, 0, 0], ["Pb", "4b", -0.0113, 0.3424, -0.0102], ["Zr", "4b", 0.0229, 0.166, 0.4331], ["Ti", "2a", 0.5265, 0, 0.453], ["O", "2a", 0.5393, 0, 0.8726], ["O", "4b", 0.0571, 0.1599, 0.9064], ["O", "4b", 0.2774, 0.4212, 0.3702], ["O", "4b", 0.3041, 0.2434, 0.3782], ["O", "4b", 0.299, 0.0799, 0.3712]], "relaxed_in": "r²SCAN", "starting_structure": "a calculated one from the Materials Project"}, "values": {"conductivity_W_per_m_K": null}, "ground_state": {"method": "r²SCAN", "program": "our DFT code", "energy_above_hull_meV_per_atom": 27, "magnetic_order": "none"}, "notes_on_the_results": {"notes": ["No conductivity was calculated, since the Boltzmann equation needs every phonon to be real.", "There are imaginary modes at 1 of the 6 wavevectors that were calculated. The lowest calculated mode is 23i cm⁻¹ at q = (1, 0, 1/2) ≡ (0, 1, 1/2). It has 92% of its kinetic energy on O. O moves furthest. So the crystal would probably distort at 0 K, unless zero-point motion prevents it. Heat can make such a structure stable, which harmonic phonons can't show."]}, "run_times": {"this_property": ["Our DFT code, r²SCAN single point, 51 runs (15 atoms, 96 k-points): 27 to 39 s each on 4 vCPUs (AMD EPYC), summing to 29 min.", "Our DFT code, r²SCAN single point, 167 runs (30 atoms, 48 k-points): 15 to 61 s each on 16 vCPUs (AMD EPYC), summing to 75 min.", "Our DFT code, r²SCAN DFPT permittivity and Born charges with their ground state (15 atoms, 48 k-points, further k-points of its own for the field's response): 14 s on 16 vCPUs (AMD EPYC).", "phonopy, phonon spectrum and thermal properties from given force constants (15 atoms): 6 s on 4 vCPUs (AMD EPYC).", "phonopy, phonon density of states from given force constants (15 atoms): 3 s on 4 vCPUs (AMD EPYC).", "Together these used 22 vCPU-hours."]}}